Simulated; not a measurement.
{"formula": "Ba2ZnGa3", "space_group": "Fmmm", "property": "electric field gradients and quadrupole couplings", "method": {"name": "r²SCAN", "program": "dft", "known_error": "In our tests on 74 crystals, 83 quadrupole couplings of various elements lay typically 10% from the measured ones, and within 25% four times in five, though small ones can be far off."}, "notes": ["The gradients are for atoms at rest. Vzz is the tensor's principal value of largest size. A coupling is the size of eQVzz/h, for the isotope's tabulated quadrupole moment Q (Stone, IAEA, INDC(NDS)-0833, 2021). A site's number counts its element's sites in the structure's order."], "caution": "Some of these results are doubtful; see the notes after them.", "structure": {"cell": {"a": 8.83, "b": 10.214, "c": 15.279}, "sites": [["Ba", "8f", 0.25, 0.25, 0.25], ["Ba", "8h", 0, 0.247, 0], ["Zn", "8i", 0, 0, 0.167], ["Ga", "8i", 0, 0, 0.3339], ["Ga", "16n", 0.2477, 0, 0.4172]], "relaxed_in": "r²SCAN", "starting_structure": "a calculated one from the Alexandria database"}, "values": {"sites": {"Ba1": {"Vzz_1e21_V_per_m2": -9.63, "asymmetry": 0.23, "isotope": "137Ba", "quadrupole_coupling_size_MHz": 54.9, "highest_NQR_line_MHz": 27.7}, "Ba2": {"Vzz_1e21_V_per_m2": -8.94, "asymmetry": 0.47, "isotope": "137Ba", "quadrupole_coupling_size_MHz": 51.0, "highest_NQR_line_MHz": 26.4}, "Zn": {"Vzz_1e21_V_per_m2": 6.69, "asymmetry": 0.05, "isotope": "67Zn", "quadrupole_coupling_size_MHz": 19.7, "highest_NQR_line_MHz": 5.92}, "Ga1": {"Vzz_1e21_V_per_m2": 2.42, "asymmetry": 0.67, "Vzz_axis": "along b", "isotope": "69Ga", "quadrupole_coupling_size_MHz": 10.0, "highest_NQR_line_MHz": 5.37}, "Ga2": {"Vzz_1e21_V_per_m2": 3.38, "asymmetry": 0.34, "Vzz_axis": "along b", "isotope": "69Ga", "quadrupole_coupling_size_MHz": 14.0, "highest_NQR_line_MHz": 7.12}}}, "ground_state": {"method": "r²SCAN", "program": "dft", "energy_above_hull_meV_per_atom": 27, "magnetic_order": "none"}, "notes_on_the_results": {"notes": ["At Ga1, a coarser mesh of k-points changes the gradient by 6%.", "By Löwdin's projections, Ga1's p orbital along the axis of Vzz holds 0.81 electrons, and the two across it 0.81 each on average; Ga2's p orbital along the axis of Vzz holds 0.79 electrons, and the two across it 0.81 each on average. These counts move charge from anions to cations, so they compare only between sites with like neighbours, and to about 0.03 electron. In our tests an imbalance of under 0.2 electron followed the gradient poorly.", "At Ba1, Ba2 and Zn, a coarser mesh of k-points may change the gradient by up to a quarter, or by 0.04 × 10²¹ V/m² where it is small."]}, "run_times": {"this_property": ["r²SCAN single point with electric field gradients, 2 runs (12 atoms): 8 s (288 k-points) and 15 s (600 k-points) on 16 vCPUs (AMD EPYC).", "r²SCAN single point (12 atoms, 288 k-points): 12 s on 16 vCPUs (AMD EPYC).", "Together these used 9.3 vCPU-minutes."]}}